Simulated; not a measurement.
{"formula": "AgAsSe2", "space_group": "R-3m", "property": "the gap in a hybrid whose exact exchange follows the crystal's screening at every distance", "method": {"name": "a range-separated dielectric-dependent hybrid, starting from the crystal as relaxed in r²SCAN", "program": "dft", "run_in": "DD-RSH-CAM with spin–orbit coupling", "in_general": "DD-RSH-CAM (Chen et al., 2018, Phys. Rev. Materials 2, 073803) has full exact exchange at short range, and at long range a share 1/ε∞, by r²SCAN. Elements beyond Ni bring spin–orbit coupling, except beside some lanthanides. Zero-point motion is omitted. On 37 semiconductors without O or Cu, at measured cells, its mean error was 0.16 eV, and plain HSE06's 0.22. Many oxides' gaps are 0.5 to 1 eV too wide. The DFT code gives the permittivity, the screening and the levels. Our own scripts fit the range, and find the band edges, taking levels between the k-mesh's points from a like hybrid of shorter range."}, "notes": ["The DFT code calculated the crystal as relaxed in r²SCAN, with no atom moved, and made its orbitals self-consistent in the dielectric-dependent hybrid DD-RSH-CAM. Here its share of exact exchange falls from 100% at short range to 3.6% at long range, and the rest is PBE's. The share is half way down when two electrons are 0.38 Å apart."], "caution": "Some of these results are doubtful; see the notes after them.", "values": {"band_gap_by_DD-RSH-CAM_in_eV": 0.28, "excess_of_the_least_direct_gap_over_the_band_gap_by_DD-RSH-CAM_in_eV": 0.79, "electronic_permittivity_by_r²SCAN": 28.12, "inverse_range_of_the_screening_in_Å⁻¹": 1.27}, "structure": {"cell": {"a": 3.892, "c": 19.619}, "sites": [["Ag", "3a", 0, 0, 0], ["As", "3b", 0, 0, 0.5], ["Se", "6c", 0, 0, 0.2454]], "relaxed_in": "r²SCAN", "starting_structure": "a measured one from the Crystallography Open Database"}, "notes_on_the_results": {"notes": ["The share at long range is the inverse of the electronic permittivity, which by perturbation theory in r²SCAN is 28.1, the mean of the principal values 19.2, 32.6 and 32.6. One share is a rough description of screening that differs so much by direction.", "The inverse range, μ = 1.27 Å⁻¹, is fitted to the screening, as calculated at 336 wavevectors in the random-phase approximation on r²SCAN's bands.", "Band gap in DD-RSH-CAM, with spin–orbit coupling: 0.28 eV, indirect, from a point near k = (0.21, 0.21, 0) to the zone-boundary point k = (0, 0, 1.5). The least direct gap is 1.07 eV, at a point near k = (0, 0.18, 0.19). Without the coupling the band gap is the same. Here k is in the reciprocal axes of the conventional cell."]}, "run_times": {"this_calculation": ["r²SCAN DFPT permittivity and Born charges with their ground state (4 atoms, 256 k-points, 2,048-point k-mesh for the field's response in a reduced basis, 4,840-point k-mesh for the sum of the electric susceptibility): 2.7 min on 16 vCPUs (AMD EPYC).", "RPA@r²SCAN dielectric matrix at one q-point with its ground state (4 atoms, 4 k-points, 770 empty bands, 150 eV screening cutoff): 10 s on 4 vCPUs (Intel Xeon).", "DD-RSH-CAM single point, 2 runs (4 atoms, 196 k-points): 13 to 45 s each on 16 vCPUs.", "DD-RSH-CAM's screened stand-in single point with band energies (4 atoms, 196 k-points, bands at 8 k-points): 51 s on 16 vCPUs (AMD EPYC).", "r²SCAN+SOC single point with band energies (4 atoms, 196 k-points, with a search for the band edges over many further k-points): 29 s on 16 vCPUs (AMD EPYC).", "DD-RSH-CAM+SOC single point (4 atoms, 196 k-points): 2.9 min on 16 vCPUs (Intel Xeon).", "DD-RSH-CAM's screened stand-in+SOC single point with band energies (4 atoms, 196 k-points, bands at 3 k-points): 2.4 min on 16 vCPUs (AMD EPYC).", "Together these used 2.8 vCPU-hours."]}}